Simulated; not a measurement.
{"formula": "Ag2Ga2TeS3", "space_group": "C2", "property": "point defect", "of": {"defect": "Sr on Ag's site"}, "method": {"name": "r²SCAN supercell at one k-point, searched from several starting structures in PBEsol, corrected for its size, and set against HSE06's band edges", "program": "VASP 6.6.1, with our DFT code for the band edges and the permittivity, and pydefect 0.10.1 for the correction"}, "notes": ["Charges from +1 to −1 were calculated, in a supercell of 48 atoms whose images lie 10.7 Å apart. There, at one mean-value k-point, away from Γ, VASP relaxed twelve defect structures with PBEsol, and then, with r²SCAN, the best at each charge that the defect held. A relaxation stops, often at its first step in the second functional, once it is predicted to gain under 4 meV more in the first or 8 meV in the second, and that gain is counted. One that runs out of steps may have up to 50 meV left. The size correction (after Kumagai and Oba) uses a static permittivity of 9.7 to 10.4 by axis.", "Only the nearest neighbours are listed, so longer bonds may be left out.", "The remaining notes are on the crystal's structure and ground state.", "r²SCAN puts Cu's and Ag's filled d levels too high, so such a compound's gap is typically 0.6 to 1.1 eV too narrow, and can close."], "values": {"host_band_gap_eV": 1.92, "stable_charges": [1, 0], "transition_levels": [{"charges": "+1/0", "above_valence_band_eV": 1.89, "below_conduction_band_eV": 0.02, "kind": "shallow donor"}], "formation_energy_with_fermi_level_at_valence_band_top_eV": {"+1": 0.34, "0": 2.24, "-1": 4.33}, "formation_energy_with_fermi_level_in_mid_gap_eV": 1.3, "growth_for_these_energies": {"favours_the_defect": "most", "chemical_potentials_from_elements_at_0_K_eV": {"Sr": -4.58, "Ag": 0.0}, "in_equilibrium_with": ["the phases into which the crystal would decompose, in its place", "elemental Ag", "solid AgGaS₂ from the Materials Project", "solid SrGa₂S₄ from the Materials Project"]}}, "structure": {"cell": {"a": 12.124, "b": 5.797, "c": 6.044, "beta": 117.53}, "sites": [["Ag", "4c", 0.143, 0, 0.8735], ["Ga", "4c", 0.1292, 0.4557, 0.3928], ["Te", "2a", 0, 0.703, 0], ["S", "2b", 0, 0.2462, 0.5], ["S", "4c", 0.2492, 0.7123, 0.7033]], "relaxed_in": "r²SCAN", "starting_structure": "a calculated one, made by putting other elements into a structure from the Materials Project or the Crystallography Open Database and relaxing it with the learned potential PET-OMat"}, "ground_state": {"method": "r²SCAN", "program": "our DFT code", "energy_above_hull_meV_per_atom": 25, "magnetic_order": "none"}, "notes_on_the_results": {"notes": ["Aligned by the mean electrostatic potential, HSE06's valence-band top lies 0.41 eV below r²SCAN's, and its conduction-band bottom 0.19 eV above r²SCAN's, whose gap is 1.31 eV with the supercell's settings. These values leave out spin–orbit coupling, which narrows the ground state's gap by 0.02 eV. Unless it is said below, a deep level stays put while those edges move, so its depth changes by that edge's shift.", "The level (+1/0) is shallow: no deeper state of its electron was found by a search that began in PBEsol, and a hydrogen-like model with a calculated band mass of 0.17 free-electron masses binds it by roughly 0.022 eV. No negative state was found to be stable in the gap (though the crossing (+1/−1) lies only 0.08 eV inside the conduction band).", "At a charge of +1, it has 3 S at 2.84 Å, 2 Te at 3.24 to 3.56 Å and 1 Ag at 3.39 Å, where Ag had 3 S at 2.55 to 2.59 Å and 1 Te at 2.79 Å, and lies 0.5 Å off the site.", "At a charge of −1 it or the atoms near it can rearrange, but the best such structure that was found misses being stable by 0.18 eV where it comes nearest: it has 4 S at 2.77 to 3.26 Å, 2 Te at 3.32 to 3.42 Å and 1 Ag at 3.33 Å, where Ag had 3 S at 2.55 to 2.59 Å and 1 Te at 2.79 Å, and lies 0.9 Å off the site, and one Ga atom has moved 1.5 Å off its site.", "These energies put the crystal 25 meV per atom above its competing phases of other formulas, which is within the functional's error, so it is taken as level with them, which narrows the chemical potentials' range or fixes them."], "on_the_method": {"known_error": "Twenty donors' levels were 0.15 eV from measured ones on average, but the seven deeper than 0.1 eV were 0.4 off and the worst 1.4; formation energies were 0.5 eV off for Schottky and Frenkel pairs, nearly all in halides, and a like calculation of neutral oxygen vacancies was 0.8 eV off."}}, "run_times": {"this_property": ["Our DFT code, r²SCAN single point (8 atoms, 60 k-points): 7 s on 4 vCPUs (Intel Xeon).", "Our DFT code, HSE06 single point with band energies (8 atoms, 75 k-points, bands at 3 k-points): 1.9 min on 16 vCPUs (Intel Xeon).", "Our DFT code, r²SCAN single point with band energies (8 atoms, 5×5×5 k-mesh, bands at 4 k-points): 16 s on 4 vCPUs (Intel Xeon).", "Our DFT code, r²SCAN DFPT Γ-point phonons, permittivity and Born charges with their ground state (8 atoms, 120 k-points, 8×8×8 k-mesh for the density and further k-points of its own for the field's response): 99 s on 16 vCPUs (AMD EPYC).", "pydefect, finite-size charge corrections, 14 runs: 2 to 4 s each on 4 vCPUs, summing to 36 s.", "Its runs, timed or not, include those on the perfect crystal, and any on an element, but not those behind its hull of competing phases."]}}